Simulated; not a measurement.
{"formula": "Hf2NbFe", "space_group": "P4/mmm", "property": "magnetic ground state among collinear orders", "method": {"name": "r²SCAN", "program": "dft", "known_error": "On metals of V to Ni other than oxides and halides in our tests, it told rightly whether a magnet has a net moment or is an antiferromagnet in 82 of 96, made strong magnets' net moments 14% too large on average, and gave moments to 13 of 22 that have no magnetic order. Its competing phases and elements may have used any of our builds. Put on one zero, their energies agreed within 0.13 meV per atom in nine of ten, but about one magnetic run in fifty ended in another state."}, "notes": ["The moments are spins alone, and a site's is that within a sphere whose radius is about 0.4 of its atom's shortest bond.", "The values with spin–orbit coupling rest on a further run, with no atom moved and the spins started along c. All the others leave it out.", "The polarisation is averaged over about 0.1 eV.", "Moments that are too large can reverse the polarisation's sign, as they do in iron.", "r²SCAN puts the magnetic metals Cr, Fe and Co too low in energy beside many of their compounds, so one that has been made can seem unstable, most of all where that element is among its competing phases.", "In our tests r²SCAN made most magnetic metals' net moments too large, a few by over half. A weak moment can be several times too large, and even a large one may not be real."], "caution": "Some of these results are doubtful; see the notes after them.", "structure": {"cell": {"a": 3.166, "c": 7.132}, "sites": [["Hf", "2g", 0, 0, 0.284], ["Nb", "1c", 0.5, 0.5, 0], ["Fe", "1d", 0.5, 0.5, 0.5]], "relaxed_in": "r²SCAN", "starting_structure": "a calculated one from the Alexandria database"}, "values": {"magnetic_order": "ferromagnetic", "kind_of_order_is_decided_in_this_method": true, "net_moment_μB_per_formula_unit": 0.52, "magnetisation_T": 0.084, "site_moments_μB": {"Hf": -0.15, "Nb": -0.07, "Fe": 1.28}, "spin_polarisation_at_fermi_level_percent": 13, "with_spin_orbit": {"sizes_of_spin_moments_μB": {"Hf": 0.15, "Fe": 1.29}, "net_spin_moment_μB_per_formula_unit": 0.54}, "without_it_on_the_same_k_points": {"sizes_of_spin_moments_μB": {"Hf": 0.15, "Fe": 1.29}, "net_spin_moment_μB_per_formula_unit": 0.53}, "list_of_orders": [{"order": "parallel spins", "energy_meV_per_magnetic_atom": 0}, {"order": "spins opposed in none of the Fe–Fe pairs at 3.17 Å, none at 4.48 Å and half at 7.12 Å", "energy_meV_per_magnetic_atom": 9.5}, {"order": "spins opposed in none of the Fe–Fe pairs at 3.17 Å, none at 4.48 Å and all at 7.12 Å", "energy_meV_per_magnetic_atom": 17.8}, {"order": "spins opposed in half of the Fe–Fe pairs at 3.17 Å, all at 4.48 Å and none at 7.12 Å", "energy_meV_per_magnetic_atom": 28}, {"order": "spins opposed in all of the Fe–Fe pairs at 3.17 Å, none at 4.48 Å and none at 7.12 Å (0.7 μB on Fe)", "energy_meV_per_magnetic_atom": 75}]}, "ground_state": {"method": "r²SCAN", "program": "dft", "energy_above_hull_meV_per_atom": 98}, "notes_on_the_results": {"notes": ["By their coarse meshes of k-points, the list's energies can be several meV off.", "This is the lowest state found from 13 collinear starts. The list's distances and energies, per Fe, are from rougher runs with fewer k-points, on the structure relaxed from parallel spins. With the two compared states relaxed and with the full k-points, the best other state of short period (spins opposed in none of the pairs at 3.17 Å, none at 4.48 Å and all at 7.12 Å) lies 14.9 meV per Fe higher. An order that turns over less often, as with two layers up and two down, or unevenly, as with one spin in four, lies closer to parallel spins, at +7.7 meV per Fe with the full k-points, but isn't counted as the best other state. The list leaves out further states, from +41 up."]}}